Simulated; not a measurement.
{"formula": "RbCrUO6(OH)·H2O", "space_group": "P2_1/c", "property": "effective masses", "method": {"name": "r²SCAN without spin–orbit coupling or phonons, as the bare bands' conductivity masses, averaged over each edge's carriers at 300 K", "program": "The DFT code and BoltzTraP2 26.3.1"}, "notes": ["A carrier's mass is the harmonic mean over directions.", "The distance to the next band is the least at one k-point, among the states within 0.1 eV of the edge.", "A density-of-states mass gives the effective density of states at 300 K, and can lie under the conductivity mass where a band isn't parabolic.", "Values are capped at 50 mₑ. A heavier mass is only rough, and the interpolation's noise can make it far too light.", "In reality an actinide's 5f bands are much changed by spin–orbit coupling and by correlation, which are left out, so the figures for any edge that is made of them are only a rough guide.", "Coordinates of k are in the reciprocal axes of the conventional cell.", "The remaining notes are on the crystal's structure and ground state.", "Where empty 5f levels set the gap, that in r²SCAN can be far narrower than a hybrid functional's, and we haven't tested it against measurement.", "With spin–orbit coupling a gap in r²SCAN is usually too narrow, so it needn't be nearer the real one than the gap without."], "caution": "Some of these results are doubtful; see the notes after them.", "structure": {"cell": {"a": 8.23, "b": 11.599, "c": 9.224, "beta": 112.78}, "sites": [["Rb", "4e", 0.086, 0.2138, 0.4892], ["Cr", "4e", 0.298, 0.6428, 0.4788], ["U", "4e", 0.477, 0.5761, 0.1798], ["O", "4e", 0.0277, 0.6075, 0.7597], ["O", "4e", 0.1026, 0.62, 0.3519], ["O", "4e", 0.2837, 0.4916, 0.145], ["O", "4e", 0.2938, 0.7434, 0.0844], ["O", "4e", 0.3314, 0.1622, 0.2904], ["O", "4e", 0.3666, 0.5292, 0.5932], ["O", "4e", 0.4036, 0.5831, 0.9049], ["O", "4e", 0.4341, 0.6713, 0.3892], ["H", "4e", 0.0237, 0.0324, 0.7775], ["H", "4e", 0.1543, 0.5937, 0.8045], ["H", "4e", 0.4275, 0.6591, 0.8729]], "relaxed_in": "r²SCAN", "starting_structure": "a measured one from the Crystallography Open Database"}, "values": {"electron_mass_mₑ": 7.3, "electron_masses_by_direction_mₑ": {"along b": 3.2, "along c": 10, "normal to the bc plane": "over 50"}, "electron_density_of_states_mass_mₑ": 10, "effective_density_of_conduction_states_at_300_K_per_cm3": 8.3e+20, "conduction_bottom_at": "zone-boundary point k = (0.5, 0, 0)", "distance_to_the_next_conduction_band_eV": 0.0, "hole_mass_mₑ": 21, "hole_masses_by_direction_mₑ": {"at 9° from a": 19, "along b": 21, "at 9° from the normal to the ab plane": 24}, "hole_density_of_states_mass_mₑ": 14, "effective_density_of_valence_states_at_300_K_per_cm3": 1.4e+21, "valence_top_at": "near k = (0.5, 0, −0.21)", "distance_to_the_next_valence_band_eV": 0.0}, "ground_state": {"method": "r²SCAN", "program": "dft", "energy_above_hull_meV_per_atom": 0, "magnetic_order": "none"}, "notes_on_the_results": {"notes": ["The conduction band comes within 0.02 eV of its bottom at a point near k = (0.5, 0, −0.21) too.", "Electrons, whose edge lies at the zone-boundary point k = (0.5, 0, 0): 3.21 mₑ along b, 10.2 along c and over 210 normal to the bc plane, with a harmonic mean of 7.25. Their band comes within 0.02 eV of that edge at a point near k = (0.5, 0, −0.21), where the gap counts as direct. Their density-of-states mass, with all bands and valleys, is 10.3 mₑ. At the edge's own wavevector, the next band lies 0.15 eV higher. Among the states within 0.1 eV of the edge, that vertical distance falls to zero.", "HSE06 puts the valence top at zone-boundary point k = (0.5, 0, 0), so the holes' masses may differ from these.", "The remaining notes are on the crystal's structure and ground state.", "The ground state's band edges weren't searched for again with spin–orbit coupling, so its gap with that may be too wide."], "on_the_method": {"known_error": "We have no test on bands as narrow as its electrons' and holes', whose masses depend strongly on the functional, and whose real carriers often hop as small polarons."}}, "run_times": {"this_property": ["r²SCAN single point with band energies, 6 runs (56 atoms, 12 k-points): from 14 s (bands at 2 k-points) to 2.2 min (bands at 320 k-points) on 16 vCPUs (AMD EPYC), summing to 7.0 min.", "BoltzTraP2, band interpolation and Boltzmann transport (56 atoms, 28 bands, 424 irreducible k-points): 7 s on 4 vCPUs (AMD EPYC).", "Together these used 1.9 vCPU-hours."]}}